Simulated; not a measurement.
{"formula": "Na2SrI2Br2", "space_group": "C2/m", "property": "spin–orbit splittings at the band edges", "method": {"name": "r²SCAN with spin–orbit coupling", "program": "dft", "known_error": "In our tests on 11 semiconductors with no atom heavier than tellurium, r²SCAN's split-off energies were typically 5% under the measured ones (in Carrier and Wei, arXiv:cond-mat/0403409), while its gaps are usually too narrow, and its spin splittings have had only one test against measurement (Sakano et al., arXiv:1205.3005)."}, "notes": ["The bands, and so the gap, were made self-consistent with spin–orbit coupling, with no atom moved.", "The crystal has an inversion, which with time reversal keeps every level twofold, so no band's spins are split.", "The remaining notes are on the crystal's structure and ground state.", "The gap of a halide in r²SCAN+rVV10 is typically 25 to 35% too narrow, by our tests.", "With spin–orbit coupling a gap in r²SCAN+rVV10 is usually too narrow, so it needn't be nearer the real one than the gap without."], "caution": "The crystal's structure or ground state is in some doubt; see the notes after the results.", "values": {"r²SCAN_gap_without_the_coupling_eV": 3.92, "r²SCAN_gap_with_the_coupling_eV": 3.69, "valence_top_at": "Γ", "conduction_bottom_at": "Γ", "valence_spin_splitting_meV": 0, "valence_spin_splitting_coefficient_α_eV_Å": 0, "conduction_spin_splitting_meV": 0, "conduction_spin_splitting_coefficient_α_eV_Å": 0}, "structure": {"cell": {"a": 15.817, "b": 4.437, "c": 7.489, "beta": 112.27}, "sites": [["Na", "4i", 0.2699, 0, 0.277], ["Sr", "2a", 0, 0, 0], ["I", "4i", 0.1191, 0, 0.4555], ["Br", "4i", 0.3641, 0, 0.005]], "relaxed_in": "r²SCAN+rVV10", "starting_structure": "a calculated one from the Alexandria database"}, "ground_state": {"method": "r²SCAN+rVV10", "program": "dft", "energy_above_hull_meV_per_atom": 75, "magnetic_order": "none"}, "notes_on_the_results": {"notes": ["Without the coupling, neither edge is a threefold level that lies clear of the other bands, so no split-off energy is given.", "The remaining notes are on the crystal's structure and ground state.", "The crystal's relaxation moved far from the starting structure.", "The crystal's relaxation began in space group P-1 with 7 atoms in the primitive cell, and ended within 0.03 Å of the higher symmetry of space group C2/m."]}, "run_times": {"this_property": ["r²SCAN single point (7 atoms, 45 k-points): 9 s on 4 vCPUs (Intel Xeon).", "r²SCAN single point (7 atoms, 200 k-points): 8 s on 16 vCPUs (Intel Xeon).", "r²SCAN single point with band energies (7 atoms, 45 k-points, bands at 169 k-points): 10 s on 16 vCPUs (Intel Xeon).", "r²SCAN single point with band energies (7 atoms, 45 k-points, bands at 52 k-points): 16 s on 4 vCPUs (Intel Xeon).", "r²SCAN+SOC single point with band energies (7 atoms, 45 k-points, with a search for the band edges over many further k-points): 10 s on 16 vCPUs (Intel Xeon).", "Together these used 9.1 vCPU-minutes."]}}